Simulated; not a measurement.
{"formula": "LaZn2Ga2", "space_group": "P4/nmm", "property": "electric field gradients and quadrupole couplings", "method": {"name": "r²SCAN", "program": "dft", "known_error": "In our tests on 74 crystals, 83 quadrupole couplings of various elements lay typically 10% from the measured ones, and within 25% four times in five, though small ones can be far off."}, "notes": ["The gradients are for atoms at rest. Vzz is the tensor's principal value of largest size. A coupling is the size of eQVzz/h, for the isotope's tabulated quadrupole moment Q (Stone, IAEA, INDC(NDS)-0833, 2021). A site's number counts its element's sites in the structure's order."], "caution": "Some of these results are doubtful; see the notes after them.", "values": {"sites": {"La": {"Vzz_1e21_V_per_m2": 5.71, "asymmetry": 0.0, "isotope": "139La", "quadrupole_coupling_size_MHz": 28.5, "highest_NQR_line_MHz": 6.1}, "Zn1": {"Vzz_1e21_V_per_m2": -3.16, "asymmetry": 0.0, "isotope": "67Zn", "quadrupole_coupling_size_MHz": 9.31, "highest_NQR_line_MHz": 2.79}, "Zn2": {"Vzz_1e21_V_per_m2": null}, "Ga1": {"Vzz_1e21_V_per_m2": -7.8, "asymmetry": 0.0, "Vzz_axis": "along c", "isotope": "69Ga", "quadrupole_coupling_size_MHz": 32.3, "highest_NQR_line_MHz": 16.1}, "Ga2": {"Vzz_1e21_V_per_m2": 0.96, "asymmetry": 0.0, "Vzz_axis": "along c (towards a neighbouring Zn)", "isotope": "69Ga", "quadrupole_coupling_size_MHz": 3.98, "highest_NQR_line_MHz": 1.99}}}, "structure": {"origin_choice": 2, "cell": {"a": 4.298, "c": 10.545}, "sites": [["La", "2c", 0.25, 0.25, 0.2482], ["Zn", "2a", 0.75, 0.25, 0], ["Zn", "2c", 0.25, 0.25, 0.6336], ["Ga", "2b", 0.75, 0.25, 0.5], ["Ga", "2c", 0.25, 0.25, 0.8685]], "relaxed_in": "r²SCAN", "starting_structure": "a calculated one from the Alexandria database"}, "ground_state": {"method": "r²SCAN", "program": "dft", "energy_above_hull_meV_per_atom": 17, "magnetic_order": "none"}, "notes_on_the_results": {"notes": ["In 10²¹ V/m², Vzz comes out as −0.2 (asymmetry 0.00) at Zn2. That isn't given as a value, since it changes much with the k-points.", "At Ga2, a coarser mesh of k-points changes the gradient by 9%.", "By Löwdin's projections, Ga1's p orbital along the axis of Vzz holds 1.04 electrons, and the two across it 0.79 each on average; Ga2's p orbital along the axis of Vzz holds 1.03 electrons, and the two across it 1.01 each on average. These counts move charge from anions to cations, so they compare only between sites with like neighbours, and to about 0.03 electron. In our tests such counts followed large changes of a gradient, but not always those of about 10%.", "At La and Zn1, a coarser mesh of k-points may change the gradient by up to a quarter, or by 0.04 × 10²¹ V/m² where it is small.", "The remaining notes are on the crystal's structure and ground state.", "The crystal lies 17 meV per atom above another structure of this formula, one from Alexandria in space group I4/mmm."]}, "run_times": {"this_property": ["r²SCAN single point with electric field gradients (10 atoms, 1,960 k-points): 28 s on 16 vCPUs (Intel Xeon).", "r²SCAN single point with electric field gradients (10 atoms, 968 k-points): 61 s on 4 vCPUs (Intel Xeon).", "r²SCAN single point (10 atoms, 432 k-points): 39 s on 4 vCPUs (Intel Xeon).", "Together these used 14 vCPU-minutes."]}}